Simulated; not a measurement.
{"formula": "CaIr4Ge6", "space_group": "I-42m", "property": "electric field gradients and quadrupole couplings", "method": {"name": "r²SCAN", "program": "dft", "known_error": "These runs use's own PAW data, which differ from the ground state's."}, "notes": ["The gradients are for atoms at rest. Vzz is the tensor's principal value of largest size. A coupling is the size of eQVzz/h, for the isotope's tabulated quadrupole moment Q (Stone, IAEA, INDC(NDS)-0833, 2021). A site's number counts its element's sites in the structure's order.", "Spin–orbit coupling is left out, which can move the gradients at and beside Ir. In our tests it moved some heavy elements' by next to nothing, and Bi's in Bi₂Se₃ by over half."], "caution": "Some of these results are doubtful; see the notes after them.", "structure": {"cell": {"a": 6.591, "c": 8.995}, "sites": [["Ca", "2a", 0, 0, 0], ["Ir", "8i", 0.1825, 0.1825, 0.4147], ["Ge", "4c", 0, 0.5, 0], ["Ge", "8i", 0.1673, 0.1673, 0.6985]], "relaxed_in": "r²SCAN", "starting_structure": "a calculated one from the Open Quantum Materials Database"}, "values": {"sites": {"Ca": {"Vzz_1e21_V_per_m2": 4.46, "asymmetry": 0.0, "isotope": "43Ca", "quadrupole_coupling_size_MHz": 4.4, "highest_NQR_line_MHz": 0.943}, "Ir": {"Vzz_1e21_V_per_m2": 9.67, "asymmetry": 0.17, "Vzz_axis": "at right angles to c", "isotope": "191Ir", "quadrupole_coupling_size_MHz": 191, "highest_NQR_line_MHz": 95.8}, "Ge1": {"Vzz_1e21_V_per_m2": 19.1, "asymmetry": 0.03, "isotope": "73Ge", "quadrupole_coupling_size_MHz": 90.3, "highest_NQR_line_MHz": 15.1}, "Ge2": {"Vzz_1e21_V_per_m2": -15.7, "asymmetry": 0.07, "isotope": "73Ge", "quadrupole_coupling_size_MHz": 74.5, "highest_NQR_line_MHz": 12.4}}}, "ground_state": {"method": "r²SCAN", "program": "dft", "energy_above_hull_meV_per_atom": 0, "magnetic_order": "none"}, "notes_on_the_results": {"notes": ["By Löwdin's projections in the DFT code, Ir's d orbitals hold 8.09 electrons, and dxy + dx²−y² − (dxz + dyz)/2 − dz² is +0.12, with z along the axis of Vzz. These counts move charge from anions to cations, so they compare only between sites with like neighbours, and to about 0.03 electron. A positive imbalance makes Vzz more positive, but uneven p orbitals, which aren't counted, often outweigh it.", "The gradient at Ir is less sure than the known error says.", "At Ca, Ge1 and Ge2, a coarser mesh of k-points may change the gradient by up to a quarter, or by 0.04 × 10²¹ V/m² where it is small."]}, "run_times": {"this_property": ["r²SCAN single point with electric field gradients (11 atoms, 10×10×10 k-mesh): 1.9 min on 4 vCPUs (Intel Xeon).", "r²SCAN single point with electric field gradients on a coarser k-mesh as a check (11 atoms, 8×8×8 k-mesh): 44 s on 4 vCPUs (Intel Xeon).", "r²SCAN single point (11 atoms, 8×8×8 k-mesh): 46 s on 4 vCPUs (AMD EPYC).", "Together these used 13 vCPU-minutes."]}}